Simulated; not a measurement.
{"formula": "Sr3TbRhO6", "space_group": "R-3c", "property": "band gap", "method": {"name": "HSE06, without phonons or spin–orbit coupling", "program": "our DFT code"}, "notes": ["If this gap lies between the filled and the empty d levels of Rh, excitations within that shell can absorb light far below it.", "HSE06's band edges were sought on its k-mesh, at points where the ground state's bands lie at or near their edges, and where its own levels pointed to a narrower gap. So a place that symmetry doesn't fix is usually taken from those bands, and is only rough.", "Real 4f levels can lie within the gap, and absorb light below it.", "Coordinates of k are in the reciprocal axes of the conventional cell.", "The remaining notes are on the crystal's structure and ground state.", "Tb is calculated as trivalent, with its 4f electrons held in the core, so their moment and levels are left out. Its PAW file is pslibrary's, regenerated with an added f projector that was set by agreement with VASP."], "structure": {"cell": {"a": 9.785, "c": 11.35}, "sites": [["Sr", "18e", 0.3695, 0, 0.25], ["Tb", "6a", 0, 0, 0.25], ["Rh", "6b", 0, 0, 0], ["O", "36f", 0.0226, 0.1796, 0.3884]], "relaxed_in": "r²SCAN", "starting_structure": "a calculated one from the Materials Project"}, "values": {"band_gap_eV": 4.04, "gap_type": "indirect", "valence_top_at": "Γ", "conduction_bottom_at": "near k = (0.48, 0.05, 0.25)", "least_direct_gap_eV": 4.13, "least_direct_gap_at": "Γ"}, "ground_state": {"method": "r²SCAN", "program": "our DFT code", "energy_above_hull_meV_per_atom": 0, "band_gap_eV": 2.58, "magnetic_order_without_4f_moments": "none"}, "notes_on_the_results": {"notes": ["The remaining notes are on the crystal's structure and ground state.", "Tb's filled 4f level can really lie above the anions' bands, and narrow the gap greatly. Tb₂O₃'s measured optical gap is 3.8 eV (quoted by Gillen et al., arXiv:1208.0503), while in our test HSE06 gave 5.1 with Tb's 4f shell frozen."], "on_the_method": {"known_error": "In our tests on 13 compounds of Ru, Rh or Os without moments, to which it gave under 2.3 eV, HSE06's gap was always wider than the measured one, by 0.35 eV on average."}}, "run_times": {"this_property": ["Our DFT code, HSE06 single point with band energies (22 atoms, 32 k-points, bands at 1 k-point): 93 s on 16 vCPUs (AMD EPYC)."]}}